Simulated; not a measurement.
{"formula": "La6Rh2O", "space_group": "P2_1/c", "property": "electric field gradients and quadrupole couplings", "method": {"name": "r²SCAN", "program": "dft", "known_error": "In our tests on 74 crystals, none a known magnet or with a U, 83 quadrupole couplings lay typically 10% from the measured ones, but small ones can be far off, and in four salts with nearly degenerate d orbitals Fe's Mössbauer splittings were mostly 1.6 to 3 times too large."}, "notes": ["The gradients are for atoms at rest. Vzz is the tensor's principal value of largest size. A coupling is the size of eQVzz/h, for the isotope's tabulated quadrupole moment Q (Stone, IAEA, INDC(NDS)-0833, 2021). A site's number counts its element's sites in the structure's order.", "The gradients are those of the magnetic state, whose order, uneven filling of the orbitals or slight distortion can give a site a gradient or an asymmetry that the structure's symmetry forbids. Where it makes a site's atoms differ, the largest is given. An NQR line leaves out the hyperfine field of that order, which would split it."], "caution": "Some of these results are doubtful; see the notes after them.", "structure": {"cell": {"a": 6.75, "b": 7.287, "c": 12.382, "beta": 124.67}, "sites": [["La", "4e", 0.0951, 0.1699, 0.4316], ["La", "4e", 0.2512, 0.6619, 0.4366], ["La", "4e", 0.3744, 0.0495, 0.2424], ["Rh", "4e", 0.2122, 0.1214, 0.7675], ["O", "2a", 0, 0, 0]], "relaxed_in": "r²SCAN", "starting_structure": "a calculated one from the Alexandria database"}, "values": {"sites": {"La1": {"Vzz_1e21_V_per_m2": -7.22, "asymmetry": 0.53, "Vzz_axis": "at 14° to its shortest bond (to O)", "isotope": "139La", "quadrupole_coupling_size_MHz": 36.0, "highest_NQR_line_MHz": 7.48}, "La2": {"Vzz_1e21_V_per_m2": -10.2, "asymmetry": 0.84, "Vzz_axis": "towards a neighbouring O", "isotope": "139La", "quadrupole_coupling_size_MHz": 50.7, "highest_NQR_line_MHz": 10.1}, "La3": {"Vzz_1e21_V_per_m2": -8.43, "asymmetry": 0.81, "Vzz_axis": "at 15° to its shortest bond (to O)", "isotope": "139La", "quadrupole_coupling_size_MHz": 42.0, "highest_NQR_line_MHz": 8.37}, "Rh": {"Vzz_1e21_V_per_m2": 13.0, "asymmetry": 0.21}, "O": {"Vzz_1e21_V_per_m2": -1.13, "asymmetry": 0.72, "isotope": "17O", "quadrupole_coupling_size_MHz": 0.701, "highest_NQR_line_MHz": 0.194}}}, "ground_state": {"method": "r²SCAN", "program": "dft", "energy_above_hull_meV_per_atom": 33, "magnetic_order": "ferromagnetic"}, "notes_on_the_results": {"notes": ["At Rh and O, a coarser mesh of k-points may change the gradient by up to a quarter, or by 0.04 × 10²¹ V/m² where it is small.", "Where the asymmetry is near 1, Vzz's sign and axis say little.", "The remaining notes are on the crystal's structure and ground state.", "DFT often gives a metal weak moments that the real one lacks, so this one's may not be real."]}, "run_times": {"this_property": ["r²SCAN single point with electric field gradients, 2 runs (18 atoms, spin-polarised): 2.5 min (400 k-points) and 4.2 min (200 k-points) on 16 vCPUs."]}}